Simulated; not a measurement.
{"formula": "Bi12CrO20", "space_group": "I23", "property": "Bader charges", "method": {"name": "r²SCAN+U (U = 1 eV on Cr), with Bader's analysis of the density", "program": "our DFT code", "known_error": "In our tests on over 100 crystals, our DFT code's and VASP's mean charges of an element differed by 0.01 e in the median, and by about 0.3 e at most, in perchlorates, where our DFT code's match a calculation with all the electrons."}, "notes": ["A Bader charge is not an oxidation state: in a salt it's usually smaller, and in an alloy it also counts how the atoms share the space.", "Our own script averages the atoms' charges, and gives any maximum of the density on a bond between two like atoms of a non-metal or metalloid to those atoms.", "The values leave out spin–orbit coupling.", "The remaining notes are on the crystal's structure and ground state.", "In our tests on oxides, the gap in r²SCAN with a U missed measured ones by 0.5 eV on average, and was about as often too wide as too narrow.", "With spin–orbit coupling a gap in r²SCAN+U is usually too narrow, so it needn't be nearer the real one than the gap without.", "r²SCAN+U can choose the wrong magnetic order, or give one to a crystal that really has none."], "caution": "The crystal's structure or ground state is in some doubt; see the notes after the results.", "structure": {"cell": {"a": 10.196}, "sites": [["Bi", "24f", 0.0167, 0.1764, 0.6813], ["Cr", "2a", 0, 0, 0], ["O", "8c", 0.1007, 0.1007, 0.1007], ["O", "8c", 0.3047, 0.3047, 0.3047], ["O", "24f", 0.0123, 0.3667, 0.2519]], "relaxed_in": "r²SCAN+U (U = 1 eV on Cr)", "starting_structure": "a guess, made by putting other elements into another crystal's structure, and relaxing or resizing it with learned potentials"}, "values": {"mean_charges_e": {"Bi": 1.89, "Cr": 1.95, "O": -1.23}, "mean_basin_volumes_Å3": {"Bi": 19.8, "Cr": 8.1, "O": 14.2}}, "ground_state": {"method": "r²SCAN+U", "program": "our DFT code", "energy_above_hull_meV_per_atom": 1, "magnetic_order": "ferromagnetic", "kind_of_order_is_decided_in_this_method": false}, "notes_on_the_results": {"notes": ["The remaining notes are on the crystal's structure and ground state.", "The magnetic order is undecided, since the lowest states are too close to rank with confidence. The spins lie 8.8 Å or more apart and hardly couple, so they would be paramagnetic at all but the lowest temperatures.", "The ground state's band edges weren't searched for again with spin–orbit coupling, so its gap with that may be too wide."]}, "run_times": {"this_property": ["Our DFT code, r²SCAN+U single point with Bader charges (33 atoms, 128 k-points, spin-polarised): 98 s on 16 vCPUs (Intel Xeon)."]}}